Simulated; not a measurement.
{"formula": "Cs2BaCeF8", "space_group": "I-4m2", "property": "refractive index and optical absorption", "method": {"name": "r²SCAN by independent particles, moved to HSE06's gap, without excitons, local fields, phonons or spin–orbit coupling", "program": "dft", "known_error": "In our tests on 54 crystals with direct gaps over 1.2 eV, it missed the refractive index measured below the gap by 3% on average, while Abbe numbers were about a quarter too high, and absorption near the edge was often only half the measured."}, "notes": ["r²SCAN misplaces the f levels of Ce, so the transitions from or to them are unreliable.", "The onsets share the error of HSE06's gap. In our three tests on gaps that end in an empty f level, HSE06 without spin–orbit coupling lay 0 to 1.1 eV above the measured optical gap.", "Coordinates of k are in the reciprocal axes of the conventional cell.", "The remaining notes are on the crystal's structure and ground state.", "The gap of a halide in r²SCAN is typically 25 to 35% too narrow, by our tests."], "caution": "Some of these results are doubtful; see the notes after them.", "structure": {"cell": {"a": 6.463, "c": 11.63}, "sites": [["Cs", "2a", 0, 0, 0], ["Cs", "2c", 0, 0.5, 0.25], ["Ba", "2b", 0, 0, 0.5], ["Ce", "2d", 0, 0.5, 0.75], ["F", "16j", 0.1939, 0.2836, 0.6363]], "relaxed_in": "r²SCAN", "starting_structure": "a calculated one from the Alexandria database"}, "values": {"refractive_index_at_long_wavelengths": 1.57, "electronic_permittivity": 2.45, "refractive_index_at_589_nm": 1.59, "birefringence_at_long_wavelengths": 0.001, "birefringence_at_589_nm": 0.001, "abbe_number": 36, "onset_of_direct_absorption_at_1_per_μm_eV": 4.56, "onset_above_band_gap_eV": 0.01, "onset_of_direct_absorption_at_10_per_μm_eV": 4.61, "direct_absorption_at_589_nm_per_μm": 0, "efficiency_of_an_ideal_solar_cell_0.5_μm_thick_by_direct_absorption_percent": 0.0}, "ground_state": {"method": "r²SCAN", "program": "dft", "energy_above_hull_meV_per_atom": 29, "magnetic_order": "none"}, "notes_on_the_results": {"notes": ["Every transition is moved up by 1.63 eV, which makes the least direct gap 4.56 eV, as in HSE06. That is also its band gap, to within 0.02 eV.", "The transition across r²SCAN's least direct gap, at a point near k = (0.54, 0, 0), is weak: its Kane energy 2|p|²/m is 0.05 eV, as a mean over polarisations. That is summed over the 6 transitions within about 0.03 eV of the lowest. No transition at that point up to 3.0 eV higher has a mean Kane energy of 1 eV. But absorption is strong just above that gap, so the transition across the least direct gap doesn't describe the edge.", "Up to 12 eV, the mean ε₂, smoothed by 0.1 eV, has peaks of 1.8 at 5.0 eV, 1.3 at 6.3 eV, 1.2 at 7.1 eV and 2.2 at 11.4 eV.", "Spin–orbit coupling, which is left out, narrows the least direct gap by 0.21 eV, and may move the onsets by as much."]}, "run_times": {"this_property": ["HSE06 single point with band energies (12 atoms, 75 k-points, bands at 6 k-points): 3.4 min on 16 vCPUs (Intel Xeon).", "r²SCAN single point with independent-particle optics (12 atoms, 75 k-points, 112 bands, k·p interpolation between the k-points): 81 s on 4 vCPUs (Intel Xeon).", "r²SCAN single point with independent-particle optics (12 atoms, 75 k-points, 1 k-point for the optics, 40 empty bands): 34 s on 4 vCPUs (Intel Xeon).", "Together these used 61 vCPU-minutes."]}}